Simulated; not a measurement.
{"formula": "Ba3Fe3TaSi2O14", "space_group": "P321", "property": "band gap and magnetic moments under pressure", "method": {"name": "r²SCAN+U (U = 2.5 eV on Fe), from cells of slightly less and more volume with the shape and atoms relaxed, at 0 K", "program": "dft", "known_error": "In our tests of r²SCAN on nine mostly stiff crystals without moments, the gap's dE/d ln V was on average 1.0 eV from the measured one and its dE/dP 7 meV per GPa, though a soft crystal's error per GPa can be many times that, and those tests say nothing of a magnet's slopes."}, "notes": ["The slopes leave out spin–orbit coupling, which can change them.", "The remaining notes are on the crystal's structure and ground state.", "In our tests on oxides, the gap in r²SCAN with a U missed measured ones by 0.5 eV on average, and was about as often too wide as too narrow.", "r²SCAN+U can choose the wrong magnetic order, or give one to a crystal that really has none."], "caution": "Some of these results are doubtful; see the notes after them.", "values": {"gap_slope_with_pressure_meV_per_GPa": -8.7, "gap_slope_with_log_volume_eV": 0.8, "least_direct_gap_slope_with_log_volume_eV": 0.61, "log_moment_slope_with_log_volume": 0.06, "hydrostatic_bulk_modulus_GPa": 92.1}, "structure": {"cell": {"a": 8.58, "c": 5.248}, "sites": [["Ba", "3e", 0.4321, 0, 0], ["Fe", "3f", 0.7477, 0, 0.5], ["Ta", "1a", 0, 0, 0], ["Si", "2d", "1/3", "2/3", 0.5231], ["O", "2d", "1/3", "2/3", 0.2187], ["O", "6g", 0.101, 0.2158, 0.2233], ["O", "6g", 0.177, 0.7017, 0.6473]], "relaxed_in": "r²SCAN+U (U = 2.5 eV on Fe)", "starting_structure": "a calculated one from the Materials Project"}, "ground_state": {"method": "r²SCAN+U", "program": "dft", "energy_above_hull_meV_per_atom": 0, "band_gap_eV": 2.98, "band_gap_with_spin_orbit_eV": 2.97, "magnetic_order": "ferrimagnetic", "kind_of_order_is_decided_in_this_method": false}, "notes_on_the_results": {"notes": ["With 2% less and more volume (steps of 0.02 in ln V), and the shape and atoms relaxed, in the same magnetic order, the pressure changes by +1.91 and −1.77 GPa, which is a bulk modulus of 92.1 GPa. Each 1% of volume changes a by 0.39% and c by 0.21%.", "The r²SCAN+U gap changes by −19 meV when squeezed and by +13 meV when stretched, so dE/d ln V is 0.80 eV and dE/dP is −8.7 meV per GPa.", "The least direct gap changes by −14 meV when squeezed and by +10 meV when stretched, so its dE/d ln V is 0.61 eV and its dE/dP is −6.6 meV per GPa.", "The integral of the spin density's size, which is 0.64 μB per atom, changes by −0.13% when squeezed and by +0.12% when stretched, so d ln m/d ln V is 0.06. The net moment doesn't change.", "A slope of under 1 eV in the volume is within the method's error, so even its sign is unsure.", "The remaining notes are on the crystal's structure and ground state.", "The magnetic order is undecided, since most of the net moment is that of Fe spins, alone or in chains or layers, on which the other spins' couplings largely cancel, and no order was obtained that differs only in that these alternate.", "A non-collinear magnetic order, of which none was calculated, is likely to be lower."]}, "run_times": {"this_property": ["r²SCAN+U relaxation in a fixed cell, 7 runs (23 atoms, 144 k-points, spin-polarised): from 69 s (3 steps) to 2.2 min (7 steps) on 16 vCPUs (AMD EPYC), summing to 11 min.", "r²SCAN+U single point with band energies, 3 runs (23 atoms, 144 k-points, bands at 39 k-points, spin-polarised): 49 to 56 s each on 16 vCPUs (AMD EPYC), summing to 2.7 min.", "Together these used 3.7 vCPU-hours."]}}